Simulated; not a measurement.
{"formula": "PtCu5Au2", "space_group": "I4/mmm", "property": "orbital make-up of the electronic states", "method": {"name": "r²SCAN, with Löwdin's projections of the states", "program": "our DFT code", "known_error": "In our tests on 61 crystals, our DFT code and VASP agreed within 0.05 eV on a centre and 1 point on a share nine times in ten, but another choice of orbitals often changes a share by 10 to 60% of itself, and typically moves a centre by 0.1 eV, or by 0.3 for an early metal's d and 0.7 for a metal's p."}, "notes": ["Our DFT code projects the states on free atoms' orbitals, made orthogonal by Löwdin's method, and our own script averages over energy, so counts and shares are approximate.", "A shell's centre is the mean energy of the middle 80% of its filled states, over all its element's atoms, and its marks are the means around their 10% and 90% points. Its count includes its share of the bonds, so a formally empty shell has one too.", "Energies are from the Fermi level, and states are counted down to −12 eV. A shell may have gaps between its marks, so its centre is a mean and needn't be a level. Weight in a distant band can pull a mark far out, and the centre too.", "Densities of states are of both spins, and are converged to about 5%, except beside narrow peaks and in dips. Those at the Fermi level are averaged over about 0.1 eV, so beside a steep edge they take in its tail.", "These states are calculated without spin–orbit coupling, which would split Au 5d and Pt 5d."], "caution": "Some of these results are doubtful; see the notes after them.", "values": {"filled_shells": {"Pt 5d": {"electrons_per_atom": 9.3, "centre_eV": -3.25, "lower_mark_eV": -5.2, "upper_mark_eV": -1.1}, "Cu 3d": {"electrons_per_atom": 9.8, "centre_eV": -2.61, "lower_mark_eV": -4.4, "upper_mark_eV": -1.4}, "Au 5d": {"electrons_per_atom": 9.7, "centre_eV": -5.0, "lower_mark_eV": -6.8, "upper_mark_eV": -2.4}}, "states_at_the_fermi_level_per_eV_per_atom": 0.27, "mean_states_per_eV_per_atom_in_ranges_from_the_fermi_level": {"−1.5 to 0 eV": 0.8, "−0.3 to 0 eV": 0.29, "0 to 0.3 eV": 0.27, "0 to 1.5 eV": 0.28}, "shares_at_the_fermi_level_percent": {"Cu 3d": 26, "Pt 5d": 14, "Au 5d": 6, "the rest": 55}, "states_at_the_fermi_level_per_eV_per_atom_of_its_element": {"Pt 5d": 0.29, "Cu 3d": 0.11, "Au 5d": 0.063}}, "structure": {"cell": {"a": 3.873, "c": 14.458}, "sites": [["Pt", "2a", 0, 0, 0], ["Cu", "2b", 0, 0, 0.5], ["Cu", "8g", 0, 0.5, 0.1179], ["Au", "4e", 0, 0, 0.2493]], "relaxed_in": "r²SCAN", "starting_structure": "a calculated one from the Alexandria database"}, "ground_state": {"method": "r²SCAN", "program": "our DFT code", "energy_above_hull_meV_per_atom": 18, "magnetic_order": "none"}, "notes_on_the_results": {"notes": ["Within 1.5 eV of the Fermi level the density of states, per eV and atom and averaged over about 0.1 eV, is highest (2.01) at the lower end of that range. Within 1.5 eV of the Fermi level it is lowest (0.23) at the upper end of that range.", "The rest of the states lies in shells that aren't named, such as most elements' outer s, or in no orbital, as between the atoms. At the Fermi level it is so large that the named shells are a poor description. Most metals' empty p shells aren't projected on, so their neighbours' counts and shares take in part of that weight."]}, "run_times": {"this_property": ["Our DFT code, r²SCAN single point with density of states (8 atoms, 10×10×10 k-mesh, 18×18×18 k-mesh for the density of states): 30 s on 16 vCPUs (AMD EPYC)."]}}